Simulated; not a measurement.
{"formula": "MgCdTe2", "space_group": "P3m1", "property": "band gap under pressure", "method": {"name": "r²SCAN+rVV10, from cells of slightly less and more volume with the shape and atoms relaxed, at 0 K", "program": "dft", "known_error": "In our tests of r²SCAN on nine mostly stiff crystals without moments, the gap's dE/d ln V was on average 1.0 eV from the measured one and its dE/dP 7 meV per GPa, though a soft crystal's error per GPa can be many times that."}, "notes": ["The slopes leave out spin–orbit coupling, which can change them.", "The remaining notes are on the crystal's structure and ground state.", "The gap in r²SCAN+rVV10 is typically 20 to 30% too narrow, by our tests.", "With spin–orbit coupling a gap in r²SCAN+rVV10 is usually too narrow, so it needn't be nearer the real one than the gap without."], "caution": "Some of these results are doubtful; see the notes after them.", "values": {"gap_slope_with_pressure_meV_per_GPa": -48.1, "gap_slope_with_log_volume_eV": 1.77, "least_direct_gap_slope_with_log_volume_eV": -2.12, "hydrostatic_bulk_modulus_GPa": 36.8}, "structure": {"cell": {"a": 4.405, "c": 7.344}, "sites": [["Mg", "1a", 0, 0, 0], ["Cd", "1b", "1/3", "2/3", 0.4666], ["Te", "1b", "1/3", "2/3", 0.841], ["Te", "1c", "2/3", "1/3", 0.2866]], "relaxed_in": "r²SCAN+rVV10", "starting_structure": "a calculated one from the Alexandria database"}, "ground_state": {"method": "r²SCAN+rVV10", "program": "dft", "energy_above_hull_meV_per_atom": 77, "band_gap_eV": 1.54, "band_gap_with_spin_orbit_eV": 1.27, "magnetic_order": "none"}, "notes_on_the_results": {"notes": ["With 2% less and more volume (steps of 0.02 in ln V), and the shape and atoms relaxed, the pressure changes by +0.77 and −0.70 GPa, which is a bulk modulus of 36.8 GPa. Each 1% of volume changes a by 0.38% and c by 0.24%.", "The r²SCAN+rVV10 gap changes by −35 meV when squeezed and by +36 meV when stretched, so dE/d ln V is 1.77 eV and dE/dP is −48.1 meV per GPa.", "The least direct gap changes by +42 meV when squeezed and by −42 meV when stretched, so its dE/d ln V is −2.12 eV and its dE/dP is 57.6 meV per GPa.", "In this method a strain lowers the structure's energy, so it is mechanically unstable, and these results are for it with its symmetry kept.", "The remaining notes are on the crystal's structure and ground state.", "Another structure of this formula, one from the Materials Project in space group R3m, lies 75 meV per atom below the crystal."]}, "run_times": {"this_property": ["r²SCAN+rVV10 relaxation in a fixed cell, 5 runs (4 atoms, 375 k-points): from 14 s (1 step) to 27 s (4 steps) on 4 vCPUs (AMD EPYC), summing to 98 s.", "r²SCAN+rVV10 single point with band energies, 3 runs (4 atoms): from 9 s (75 k-points, bands at 48 k-points) to 10 s (75 k-points, bands at 47 k-points) on 4 vCPUs (AMD EPYC), summing to 29 s.", "Together these used 8.5 vCPU-minutes."]}}